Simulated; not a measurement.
{"formula": "YScPdAu", "space_group": "F-43m", "property": "plasma frequency and Fermi velocity", "method": {"name": "r²SCAN", "program": "The DFT code and BoltzTraP2 26.3.1", "known_error": "In our tests on 28 metals, its plasma frequencies missed the measured ones by 13% in the median and were mostly too high, most of all in the magnets Fe and FeSn, at 1.7 and 2.6 times the measured."}, "notes": ["BoltzTraP2 interpolated the bands from 220 irreducible k-points. The sums over the Fermi surface are at 300 K, without spin–orbit coupling. The plasma frequency is Drude's, unscreened. All electrons are taken to have one mean free path λ, which isn't calculated. Correlations that make electrons heavier are left out."], "values": {"plasma_frequency_eV": 5.9, "rms_fermi_velocity_1e5_m_per_s": 6.23, "resistivity_times_mean_free_path_1e-16_ohm_m2": 9.14}, "structure": {"cell": {"a": 6.897}, "sites": [["Y", "4a", 0, 0, 0], ["Sc", "4b", 0.5, 0.5, 0.5], ["Pd", "4c", 0.25, 0.25, 0.25], ["Au", "4d", 0.75, 0.75, 0.75]], "relaxed_in": "r²SCAN", "starting_structure": "a calculated one from the Alexandria database"}, "ground_state": {"method": "r²SCAN", "program": "dft", "energy_above_hull_meV_per_atom": 78, "magnetic_order": "none"}, "notes_on_the_results": {"notes": ["On their own k-mesh, these sums have 0.70 states per eV and atom at the Fermi level."]}, "run_times": {"this_property": ["r²SCAN single point with band energies, 5 runs (4 atoms, 8×8×8 k-mesh): from 5 s (bands at 104 k-points) to 33 s (bands at 320 k-points) on 4 vCPUs, summing to 79 s.", "BoltzTraP2, band interpolation and Boltzmann transport, 3 runs (4 atoms, 4 bands): from 8 s (45 irreducible k-points) to 8 s (220 irreducible k-points) on 4 vCPUs (AMD EPYC), summing to 24 s.", "Together these used 6.9 vCPU-minutes."]}}